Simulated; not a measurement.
{"formula": "Cd(H2PO3)2·H2O", "space_group": "P-1", "property": "surface energy and band edges", "of": {"face": "(2 0 -1)", "termination": "O (out of HO), with H (out of HO) at 0.95 Å and CdH2PO3 at 1.21 Å beneath it as cut"}, "method": {"name": "r²SCAN+rVV10 on a slab, with HSE06 for the band edges that are marked so", "program": "dft", "known_error": "In our tests on ten faces, ionisation energies were on average 0.4 eV off in HSE06 and 0.8 in r²SCAN, and up to 1.1 and 1.7 too low (MgO), and seven faces' affinities 0.3 and 0.4 eV off on average, and up to 0.9 and 1.2; the surface energy is untested."}, "notes": ["The band edges are the crystal's own, and leave out the face's states in the gap.", "Layers, chains or molecules can stay where the learned potential left them, with forces under the limit, so the outer atoms' moves are unsure.", "The cut isn't flat, but goes round some atoms.", "The cut breaks 6.2 Cd–O (2.30 to 2.33 Å) bonds per nm², besides 6.2 H···O (1.51 to 1.88 Å) hydrogen bonds, for the two new faces together.", "The slab is bare and stoichiometric. A learned potential (PET-OMat) chose its cut and starting positions, from which r²SCAN+rVV10 relaxed it, with its middle held. A reconstruction may have been missed.", "The remaining notes are on the crystal's structure and ground state.", "The gap in r²SCAN+rVV10 is typically 20 to 30% too narrow, by our tests."], "caution": "Some of these results are doubtful; see the notes after them.", "values": {"surface_energy_J_per_m2": 0.51, "ionisation_energy_eV": 7.99, "electron_affinity_eV": 2.23, "ionisation_energy_hse06_eV": 8.77, "electron_affinity_hse06_eV": 1.79, "gap_at_face_eV": 4.81, "filled_surface_states_above_valence_top_eV": 0.31, "empty_surface_states_below_conduction_bottom_eV": 0.65, "tensile_surface_stress_averaged_over_directions_N_per_m": 0.2, "outer_atoms_move_out_from_slab_middle_A": {"O": -0.48}}, "structure": {"cell": {"a": 6.739, "b": 7.369, "c": 7.902, "alpha": 113.59, "beta": 111, "gamma": 94.9}, "sites": [["Cd", "2i", 0.0706, 0.2651, 0.3712], ["H", "2i", 0.1368, 0.8435, 0.0646], ["H", "2i", 0.1357, 0.4377, 0.9404], ["H", "2i", 0.31, 0.7698, 0.9758], ["H", "2i", 0.3714, 0.9501, 0.5994], ["H", "2i", 0.3944, 0.2551, 0.1264], ["H", "2i", 0.4841, 0.3104, 0.6987], ["P", "2i", 0.188, 0.2582, 0.8401], ["P", "2i", 0.3888, 0.7477, 0.5311], ["O", "2i", -0.0018, 0.0799, 0.7678], ["O", "2i", 0.1577, 0.7758, 0.9397], ["O", "2i", 0.1908, 0.6217, 0.5213], ["O", "2i", 0.2508, 0.2716, 0.6788], ["O", "2i", 0.3686, 0.6744, 0.3094], ["O", "2i", 0.3888, 0.2529, 0.3262], ["O", "2i", 0.4083, 0.2571, 0.0043]], "relaxed_in": "r²SCAN+rVV10", "starting_structure": "a measured one from the Crystallography Open Database", "slab": {"atoms": 192, "thickness_A": 20.1, "surface_cell": {"a": 7.37, "b": 13.09, "gamma": 87.9}}}, "ground_state": {"method": "r²SCAN+rVV10", "program": "dft", "energy_above_hull_meV_per_atom": 9, "magnetic_order": "none"}, "notes_on_the_results": {"notes": ["Relaxing forms new H–O bonds of 1.03 Å.", "It moves H atoms by up to 2.0 Å, so the values are of a face that has rearranged, and may no longer end as it was cut."]}, "run_times": {"this_property": ["The learned potential PET-OMat, first guess at the structure, which DFT may not use (32 atoms): 18 s on 4 vCPUs (Intel Xeon).", "The learned potential PET-OMat, screening and relaxations of candidate slabs, 4 runs: from 4.9 min (at most 200 atoms, 1 face) to 22 min (at most 128 atoms, 17 faces) on 16 vCPUs, summing to 38 min.", "r²SCAN+rVV10 relaxation in a fixed cell, 8 runs (cell with vacuum): from 42 s (64 atoms, 9 k-points, 9 steps) to 2.5 min (192 atoms, 6 k-points, 10 steps) on 16 vCPUs, summing to 9.2 min.", "r²SCAN+rVV10 single point, 15 runs: from 5 s (32 atoms, 36 k-points) to 62 s (192 atoms, 6 k-points, cell with vacuum) on 16 vCPUs (AMD EPYC), summing to 5.1 min.", "r²SCAN+rVV10 single point with band energies, 5 runs: from 6 s (32 atoms, 3×3×3 k-mesh, bands at 1 k-point) to 2.5 min (192 atoms, 6 k-points, bands at 17 k-points, cell with vacuum) on 16 vCPUs (AMD EPYC), summing to 5.3 min.", "HSE06 single point with band energies (32 atoms, 3×3×3 k-mesh, bands at 3 k-points): 33 s on 16 vCPUs (AMD EPYC).", "HSE06 single point, 4 runs (cell with vacuum): from 28 s (64 atoms, 4 k-points) to 4.3 min (128 atoms, 2 k-points) on 16 vCPUs (AMD EPYC), summing to 7.5 min.", "Together these used 18 vCPU-hours.", "These runs were for 4 cuts of its faces together."]}}